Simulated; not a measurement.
{"formula": "Ca2YOsO6", "space_group": "P2_1/c", "property": "band gap", "method": {"name": "HSE06, without phonons or spin–orbit coupling", "program": "dft", "known_error": "In our one test on a magnet of a 4d or 5d metal HSE06's gap was about 2 eV wider than the measured one, and in 44 magnetic insulators of 3d metals it missed by 0.7 eV on average."}, "notes": ["Spin–orbit coupling, which is left out, may change this gap.", "Coordinates of k are in the reciprocal axes of the conventional cell.", "The remaining notes are on the crystal's structure and ground state.", "A non-collinear magnetic order, of which none was calculated, may be lower.", "The magnetic orders were compared without spin–orbit coupling, which is strong on Os, and can change which is lowest.", "r²SCAN can choose the wrong magnetic order, or give one to a crystal that really has none."], "values": {"band_gap_eV": 2.37, "gap_type": "indirect", "valence_top_at": "zone-boundary point k = (0.5, 0.5, 0)", "conduction_bottom_at": "zone-boundary point k = (0, 0, 0.5)", "least_direct_gap_eV": 2.62, "least_direct_gap_at": "zone-boundary point k = (0, 0, 0.5)", "band_gap_with_spin_orbit_eV": null}, "structure": {"cell": {"a": 5.556, "b": 5.78, "c": 9.696, "beta": 124.5}, "sites": [["Ca", "4e", 0.2653, 0.0562, 0.7488], ["Y", "2a", 0, 0, 0], ["Os", "2d", 0.5, 0, 0.5], ["O", "4e", 0.1576, 0.0452, 0.2681], ["O", "4e", 0.2683, 0.6856, 0.0544], ["O", "4e", 0.3836, 0.2169, 0.0623]], "relaxed_in": "r²SCAN", "starting_structure": "a calculated one from the Alexandria database"}, "ground_state": {"method": "r²SCAN", "program": "dft", "energy_above_hull_meV_per_atom": 4, "band_gap_eV": 1.15, "band_gap_with_spin_orbit_eV": 1.0, "magnetic_order": "antiferromagnetic"}, "notes_on_the_results": {"notes": ["HSE06 with spin–orbit coupling isn't set up here for magnets. The change that the coupling makes in r²SCAN would leave a gap of 2.22 eV, but what it does to this partly filled shell there needn't hold in HSE06."]}, "run_times": {"this_property": ["HSE06 single point with band energies (20 atoms, 36 k-points, bands at 9 k-points, spin-polarised): 74 s on 16 vCPUs (Intel Xeon)."]}}